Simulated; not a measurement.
{"material": "amorphous Al₃₅La₃₅Zr₃₀ oxide", "family": "optical oxide films and glasses", "design": {"base": "Zr", "second": "La", "second_percent": 35, "third": "Al", "third_percent": 35, "fourth": null, "fourth_percent": 0}, "nominal_atomic_percent": {"Al": 13.21, "La": 13.21, "O": 62.26, "Zr": 11.32}, "method": "One cell of this glass, which learned potentials quenched from the melt and DFT then relaxed. One cell's values scatter about the glass's. Springs kept the hot anions from pairing. So fast a quench leaves more disorder than a real glass has, and the composition may really crystallise or unmix. VASP then calculated the cells in r²SCAN+rVV10 at one k-point, without spin. A cell counts as relaxed if no force is over 0.15 eV/Å. A learned potential proposes how the ions follow a strain or a field, and directions in which it slides are pinned. That can leave one cell's modulus a fifth too high. The moduli are Voigt's averages, an upper bound. Neighbours are counted within 1.32 times the cation's usual distance to its three nearest anions, and their means are over the cations. The mean bond length averages each kind of bond's median. The formation energy is from the elements' crystals and molecules, whose runs had their own cutoff and k-meshes, with no correction. The electrons' responses are plain r²SCAN's. The spectrum is of independent electrons on a finer mesh, with the empty bands raised by HSE06's shift. Tauc's line is fitted where α is 30,000 to 200,000 per cm, and no gap is given where it ends well below the cells' lowest transitions. The index is at 633 nm, from ε∞ in a finite field, with that spectrum's dispersion.", "check_against_measurements": {"summary": "Against measurements on dense films and bulk glasses of oxides and oxynitrides, this method's mean error, and its root-mean-square error in a change, were: density 1% low and 5% (45 cases); Young's modulus 18% low and 21% (29 cases); index 1% high and 3% (34 cases); dielectric constant κ 3% low and 37% (76 cases); Tauc gap 13% low and 23% (31 cases, and 1 with no value). Over amorphous materials of all sorts, they were 1% high and 2% for 50 bond lengths, and 1% high and 13% for 53 coordination numbers. No formation energy or thermal conductivity was compared.", "properties": {"density": {"bar": "met", "least_change_taken_as_resolved": "12%"}, "Young's modulus": {"bar": "missed, with an error in a change of 21% (23% among films), against a bar of 11% and 64% for predicting no change", "least_change_taken_as_resolved": "26%"}, "refractive index": {"bar": "missed, with an error in a change of 4.1% among films, against a bar of 3.5% and 19% for predicting no change", "least_change_taken_as_resolved": "7%"}, "dielectric constant κ": {"bar": "missed, with an error in a change of 37% (45% among films), against a bar of 15% and 90% for predicting no change", "least_change_taken_as_resolved": "57%"}, "Tauc gap": {"bar": "missed, with an error in a change of 23%, against a bar of 9% and 39% for predicting no change", "least_change_taken_as_resolved": "26%"}, "mean bond length": {"bar": "missed, with an error in a change of 2.7% among films, against a bar of 2% and 22% for predicting no change", "least_change_taken_as_resolved": "4%"}, "mean coordination number": {"bar": "missed, with an error in a change of 13% (15% among films), against a bar of 10% and 69% for predicting no change", "least_change_taken_as_resolved": "17%"}}}, "known_limit": "In the comparison with measurements, five of nine films with much La or Zr had a calculated κ of 1.6 to 1.8 times the measured one, though two of LaLuO₃ had a third too little. So a rise in κ that comes from adding either may not be real.", "atoms_in_the_cell": {"Al": 13, "La": 13, "O": 61, "Zr": 11}, "density_g_per_cm3": 5.222, "youngs_modulus_gpa": 108.92, "mean_coordination": 6.081, "mean_bond_length_angstrom": 2.224, "formation_energy_ev_per_atom": -3.543, "static_dielectric_constant": 21.089, "refractive_index": 1.996, "tauc_gap_ev": 5.27, "bulk_modulus_gpa": 101.594, "shear_modulus_gpa": 41.216, "electronic_dielectric_constant": 3.874, "hse06_gap_between_levels_at_gamma_ev": 5.245, "failures": [], "structure_from_the_learned_potential": {"cubic_cell_side_angstrom": 10.97, "positions_angstrom": {"Al": [[10.071, 1.255, 6.729], [4.855, 10.683, 5.39], [5.339, 5.244, 4.604], [1.451, 9.09, 9.763], [0.788, 5.882, 6.251], [9.285, 7.67, 0.679], [9.216, 10.064, 2.815], [6.516, 0.791, 8.003], [3.718, 2.467, 4.727], [3.379, 7.693, 5.798], [5.076, 3.397, 7.262], [4.042, 8.503, 1.089], [3.69, 0.391, 9.569]], "La": [[0.276, 2.809, 3.395], [8.699, 3.89, 5.822], [9.96, 0.42, 10.852], [9.378, 8.001, 8.198], [10.091, 4.346, 9.324], [1.245, 9.731, 2.398], [6.332, 6.484, 10.712], [6.717, 6.585, 6.999], [6.356, 2.684, 10.622], [1.904, 2.786, 7.296], [6.615, 9.977, 10.736], [9.686, 7.204, 4.193], [1.062, 9.619, 6.352]], "O": [[9.13, 10.728, 6.83], [8.273, 8.091, 6.042], [10.65, 5.017, 5.133], [3.837, 9.541, 6.324], [9.993, 8.981, 1.566], [2.372, 6.016, 5.4], [6.263, 2.547, 8.201], [6.047, 1.668, 2.108], [0.512, 6.818, 2.656], [6.34, 0.328, 6.282], [6.322, 4.592, 1.336], [2.444, 8.372, 4.402], [8.418, 2.443, 0.706], [2.012, 2.765, 4.868], [10.601, 4.474, 1.175], [8.14, 8.179, 10.402], [8.053, 10.731, 1.412], [8.823, 5.615, 7.62], [9.682, 2.706, 7.691], [4.996, 6.652, 8.658], [7.996, 4.731, 10.368], [2.083, 1.581, 1.855], [0.171, 2.293, 10.324], [1.036, 10.113, 0.145], [5.059, 10.926, 8.561], [10.409, 6.754, 10.637], [8.622, 3.444, 3.213], [2.615, 7.612, 1.592], [2.91, 7.535, 7.518], [4.728, 0.577, 0.027], [2.76, 1.855, 9.472], [8.017, 8.725, 3.489], [0.155, 9.265, 8.599], [3.824, 4.208, 8.18], [1.155, 5.113, 7.786], [4.499, 6.205, 3.183], [1.92, 7.376, 10.043], [7.599, 0.618, 9.424], [1.712, 4.666, 10.31], [7.017, 6.018, 4.319], [4.11, 5.69, 0.013], [4.131, 0.819, 4.152], [10.244, 0.712, 2.286], [4.104, 2.228, 6.416], [10.516, 9.503, 4.155], [5.836, 9.475, 4.557], [4.567, 3.754, 3.85], [2.247, 4.834, 2.108], [0.772, 0.796, 6.995], [8.444, 6.535, 1.735], [4.026, 2.899, 0.801], [5.697, 8.052, 1.627], [2.775, 9.972, 9.003], [10.005, 2.096, 5.18], [3.674, 10.021, 1.909], [4.618, 8.649, 10.399], [6.501, 8.746, 8.074], [5.927, 4.431, 6.129], [0.036, 7.477, 6.33], [4.956, 6.971, 5.445], [8.276, 0.237, 3.996]], "Zr": [[8.621, 4.535, 1.438], [3.039, 5.899, 8.969], [4.342, 4.641, 1.736], [1.939, 2.763, 0.096], [4.491, 8.806, 8.319], [7.966, 1.572, 2.521], [2.345, 6.505, 3.429], [7.803, 9.984, 5.482], [4.106, 1.006, 1.953], [6.216, 7.783, 3.554], [1.126, 6.173, 0.668]]}}, "structure_relaxed_by_dft": {"cubic_cell_side_angstrom": 10.956, "positions_angstrom": {"Al": [[10.044, 1.253, 6.663], [4.848, 10.632, 5.357], [5.361, 5.193, 4.582], [1.443, 9.077, 9.815], [0.788, 5.928, 6.296], [9.266, 7.702, 0.699], [9.25, 10.061, 2.816], [6.518, 0.723, 7.996], [3.72, 2.446, 4.703], [3.397, 7.647, 5.786], [5.053, 3.349, 7.251], [4.013, 8.474, 1.113], [3.618, 0.365, 9.472]], "La": [[0.304, 2.86, 3.304], [8.707, 3.91, 5.774], [9.989, 0.347, 10.776], [9.267, 8.107, 8.22], [10.056, 4.36, 9.31], [1.283, 9.808, 2.474], [6.327, 6.525, 10.683], [6.706, 6.534, 6.99], [6.361, 2.703, 10.579], [1.842, 2.821, 7.218], [6.529, 10.051, 10.866], [9.723, 7.246, 4.222], [1.201, 9.583, 6.541]], "O": [[9.045, 10.76, 6.837], [8.227, 8.085, 6.023], [10.639, 5.074, 5.168], [3.849, 9.497, 6.314], [10.067, 8.962, 1.591], [2.363, 6.013, 5.416], [6.24, 2.484, 8.183], [6.102, 1.521, 1.94], [0.496, 6.736, 2.687], [6.311, 0.287, 6.268], [6.315, 4.589, 1.345], [2.43, 8.351, 4.418], [8.427, 2.481, 0.669], [2.019, 2.784, 4.803], [10.562, 4.499, 1.175], [8.113, 8.269, 10.443], [8.15, 10.697, 1.392], [8.809, 5.642, 7.629], [9.728, 2.719, 7.642], [4.987, 6.636, 8.645], [7.948, 4.764, 10.342], [2.093, 1.599, 1.849], [0.162, 2.282, 10.334], [1.158, 10.144, 0.202], [5.038, 10.868, 8.542], [10.361, 6.757, 10.637], [8.61, 3.455, 3.188], [2.578, 7.604, 1.618], [2.911, 7.512, 7.508], [4.563, 0.546, 10.938], [2.713, 1.841, 9.357], [8.029, 8.73, 3.466], [0.051, 9.365, 8.776], [3.824, 4.195, 8.17], [1.154, 5.113, 7.802], [4.502, 6.165, 3.182], [1.892, 7.365, 10.044], [7.574, 0.563, 9.437], [1.704, 4.647, 10.316], [7.042, 5.953, 4.313], [4.095, 5.706, 0.008], [4.139, 0.803, 4.132], [10.264, 0.74, 2.293], [4.056, 2.206, 6.4], [10.495, 9.528, 4.169], [5.833, 9.436, 4.522], [4.605, 3.701, 3.82], [2.243, 4.803, 2.124], [0.761, 0.789, 6.925], [8.384, 6.574, 1.736], [4.049, 2.897, 0.767], [5.675, 8.023, 1.629], [2.706, 9.92, 8.888], [9.996, 2.123, 5.128], [3.722, 9.991, 1.959], [4.563, 8.644, 10.4], [6.533, 8.693, 8.101], [5.92, 4.377, 6.115], [0.046, 7.525, 6.425], [4.971, 6.93, 5.43], [8.263, 0.257, 3.968]], "Zr": [[8.571, 4.568, 1.441], [3.023, 5.875, 8.969], [4.332, 4.639, 1.714], [1.96, 2.726, 0.041], [4.513, 8.765, 8.324], [8.022, 1.57, 2.466], [2.339, 6.483, 3.435], [7.788, 9.977, 5.433], [4.109, 1.005, 1.93], [6.252, 7.729, 3.538], [1.089, 6.154, 0.689]]}}, "run_times": ["melt and quench on the learned potential PET-MAD-S 1.6 (with VASP's single points, to correct its pressure), 6 runs (98 to 101 atoms): 4,316 to 8,583 s each on 4 vCPUs (AMD EPYC, Intel Xeon).", "r²SCAN+rVV10 relaxation in VASP, 6 runs (98 to 101 atoms): 585 to 1,333 s each on 16 vCPUs (AMD EPYC).", "r²SCAN response to a field in VASP, 4 runs (98 to 101 atoms): 1,502 to 2,922 s each on 16 vCPUs (AMD EPYC, Intel Xeon).", "r²SCAN+rVV10 force constants in VASP, 4 runs (98 to 101 atoms): 592 to 876 s each on 16 vCPUs (AMD EPYC, Intel Xeon).", "r²SCAN+rVV10 elastic constants in VASP, 6 runs (98 to 101 atoms): 1,329 to 1,746 s each on 16 vCPUs (AMD EPYC, Intel Xeon).", "HSE06 levels in VASP, 4 runs (98 to 101 atoms): 287 to 410 s each on 16 vCPUs (AMD EPYC, Intel Xeon).", "r²SCAN optical spectrum in VASP, 4 runs (98 to 101 atoms): 823 to 1,177 s each on 16 vCPUs (AMD EPYC, Intel Xeon)."]}